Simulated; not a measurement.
{"formula": "CsRb2K3Cl6", "space_group": "C2/m", "property": "spin–orbit splittings at the band edges", "method": {"name": "r²SCAN with spin–orbit coupling", "program": "dft", "known_error": "In our tests on 11 semiconductors with no atom heavier than tellurium, r²SCAN's split-off energies were typically 5% under the measured ones (in Carrier and Wei, arXiv:cond-mat/0403409), while its gaps are usually too narrow, and its spin splittings have had only one test against measurement (Sakano et al., arXiv:1205.3005)."}, "notes": ["The bands, and so the gap, were made self-consistent with spin–orbit coupling, with no atom moved.", "The crystal has an inversion, which with time reversal keeps every level twofold, so no band's spins are split.", "The remaining notes are on the crystal's structure and ground state.", "The gap of a halide in r²SCAN+rVV10 is typically 25 to 35% too narrow, by our tests."], "caution": "Some of these results are doubtful; see the notes after them.", "values": {"r²SCAN_gap_without_the_coupling_eV": 5.69, "r²SCAN_gap_with_the_coupling_eV": 5.65, "valence_top_at": "Γ", "conduction_bottom_at": "Γ", "valence_spin_splitting_meV": 0, "valence_spin_splitting_coefficient_α_eV_Å": 0, "conduction_spin_splitting_meV": 0, "conduction_spin_splitting_coefficient_α_eV_Å": 0}, "structure": {"cell": {"a": 19.944, "b": 4.544, "c": 9.176, "beta": 103.82}, "sites": [["Cs", "2a", 0, 0, 0], ["Rb", "4i", 0.3326, 0, 0.6655], ["K", "2c", 0, 0, 0.5], ["K", "4i", 0.3339, 0, 0.169], ["Cl", "4i", 0.164, 0, 0.5897], ["Cl", "4i", 0.1739, 0, 0.0781], ["Cl", "4i", 0.4973, 0, 0.2701]], "relaxed_in": "r²SCAN+rVV10", "starting_structure": "a calculated one from the Alexandria database"}, "ground_state": {"method": "r²SCAN+rVV10", "program": "dft", "energy_above_hull_meV_per_atom": 17, "magnetic_order": "none"}, "notes_on_the_results": {"notes": ["Without the coupling, the valence edge at Γ has three levels within 29 meV. With it, the second pair of levels there lies 20 meV lower than the first, and the third 84 meV lower. The closest fit to one threefold level has a split-off energy of 71 meV. That doesn't count as a value, since without the coupling another level lies only 53 meV beyond them, and may be among those pairs.", "Without the coupling, the conduction edge isn't a threefold level that lies clear of the other bands, so it gets no split-off energy."]}, "run_times": {"this_property": ["r²SCAN single point, 2 runs (12 atoms): 5 s (24 k-points) and 10 s (96 k-points) on 4 vCPUs (AMD EPYC).", "r²SCAN single point with band energies (12 atoms, 24 k-points, bands at 74 k-points): 16 s on 16 vCPUs (Intel Xeon).", "r²SCAN single point with band energies (12 atoms, 24 k-points, bands at 5 k-points): 7 s on 4 vCPUs (Intel Xeon).", "r²SCAN+SOC single point with band energies (12 atoms, 24 k-points, with a search for the band edges over many further k-points): 27 s on 16 vCPUs (Intel Xeon).", "Together these used 13 vCPU-minutes."]}}